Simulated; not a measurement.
{"formula": "ThNbN3", "space_group": "Cmcm", "property": "elastic stiffness", "method": {"name": "r²SCAN, from the stresses under strains of about 1% with the atoms relaxed, at 0 K", "program": "dft", "known_error": "In our tests of r²SCAN on semiconductors and insulators without moments, the bulk modulus was typically 6% from the measured one (167 crystals), and the shear modulus 4%, mostly too high (57)."}, "notes": ["The constants are the independent ones, in Voigt's notation, with x along a and y in the plane of a and b.", "The first three moduli are a polycrystal's, as Hill's means of Reuss's and Voigt's bounds, and they give the sound speeds and the Debye temperature. The hydrostatic bulk modulus is a single crystal's, in the limit of zero pressure. The minimum conductivity is Cahill's estimate of what vibrations alone would carry in the same solid fully disordered, at high temperature, and isn't the crystal's.", "An elastically stable crystal can still have unstable vibrations.", "The values leave out spin–orbit coupling.", "The remaining notes are on the crystal's structure and ground state.", "The gap in r²SCAN is typically 20 to 30% too narrow, by our tests."], "caution": "The crystal's structure or ground state is in some doubt; see the notes after the results.", "structure": {"cell": {"a": 3.666, "b": 13.453, "c": 6.075}, "sites": [["Th", "4c", 0, 0.1758, 0.25], ["Nb", "4c", 0, 0.4302, 0.25], ["N", "4c", 0, 0.9927, 0.25], ["N", "8f", 0, 0.3367, 0.0136]], "relaxed_in": "r²SCAN", "starting_structure": "a calculated one from the Open Quantum Materials Database"}, "values": {"bulk_modulus_GPa": 175, "shear_modulus_GPa": 69.1, "young_modulus_GPa": 183, "poisson_ratio": 0.33, "elastically_stable": true, "elastic_constants_GPa": {"C11": 314, "C12": 144, "C13": 153, "C22": 262, "C23": 69.4, "C33": 298, "C44": 34.0, "C55": 81.7, "C66": 89.4}, "density_g_per_cm3": 8.13, "hydrostatic_bulk_modulus_GPa": 171, "bulk_modulus_bounds_GPa": [171, 179], "shear_modulus_bounds_GPa": [63.4, 74.8], "universal_anisotropy_index": 0.94, "bulk_over_shear_modulus": 2.53, "young_moduli_along_x_y_z_GPa": [187, 196, 223], "linear_compressibilities_along_x_y_z_per_TPa": [0.79, 2.77, 2.31], "longitudinal_sound_speed_km_per_s": 5.73, "transverse_sound_speed_km_per_s": 2.92, "mean_sound_speed_km_per_s": 3.27, "debye_temperature_K": 395, "minimum_lattice_thermal_conductivity_W_per_m_K": 1.1}, "ground_state": {"method": "r²SCAN", "program": "dft", "energy_above_hull_meV_per_atom": 48, "magnetic_order": "none"}, "notes_on_the_results": {"notes": ["The remaining notes are on the crystal's structure and ground state.", "The crystal lies 48 meV per atom above another structure of this formula, one built by analogy with a form of ThTaN₃, in space group Pmn2_1."]}, "run_times": {"this_property": ["r²SCAN relaxation in a fixed cell for the elastic constants, 7 runs (10 atoms, 144 k-points): from 16 s (2 steps) to 1.8 min (6 steps) on 4 vCPUs, summing to 4.8 min."]}}